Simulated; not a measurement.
{"subject": "Segregation of Mg in place of Si to the Σ11 (113)[1-10] symmetric tilt boundary of CoSi2 (fluorite)", "series": ["Guests in place of Si at the Σ11 (113)[1-10] symmetric tilt boundary of CoSi2 (fluorite), in which the guest changes", "Mg in place of Si at the grain boundaries of CoSi2 (fluorite), in which the boundary changes"], "method": "Plane-wave PAW r²SCAN, at a cutoff of 510 eV, with no spin–orbit coupling, zero-point energy or entropy. The periodic cell has 180 sites and one guest for every 0.94 nm² of the boundary, 8.4 Å from its images. Its size is fixed, and its second boundary, whose atoms are held, is 12.1 Å away. The learned potential PET-MAD proposed forms at the boundary from 94 starts. r²SCAN relaxed 9 of those forms, mostly the likeliest to be lowest. The perfect crystal, in a cell of 96 sites, was searched likewise. Throughout, the perfect crystal included, the guest replaces one Si atom. It may prefer another sort of site, which isn't compared here. A guest beside a vacancy wasn't tried, and a large one may lie lower there. Relaxations ran to 0.015 eV/Å, looser than the program's default, on 4 k-points with a Gaussian smearing of 0.25 eV. Each energy is a single point on 25 k-points, at a smearing of 0.15 eV, with a search for lower electronic states, extrapolated to no smearing. In those the program solves a few k-points and interpolates to the rest, which isn't its default, and the search's trials take a coarser mesh. The other cells' meshes are about as dense. The other methods are such single points on r²SCAN's lowest structures, scaled to their own volume of CoSi2: PBEsol (390 eV, lengths × 0.9993) and RPBE (390 eV, lengths × 1.0144). Neighbours are an element's atoms up to 1.25 times as far as its nearest. A Bader charge is left out where the program warned that the basins are ill-defined. A segregation energy is a form's energy less that of the guest's lowest form in the perfect crystal, so a negative one means that the boundary binds it. Whether the guest would dissolve or precipitate isn't tested.", "known_errors": "In our tests on 6 cases in conducting compounds, twice the area moved the lowest segregation energy by 0.03 eV on average (3% of the mean size, and at most 0.05 eV), and the change in the work of separation by 0.02 eV on average (2% of the mean size, and at most 0.03 eV). Harder searches on other potentials found a form over 0.05 eV lower, in the bulk or at the boundary, in 1 of 20 random cases, and on the faces in 1 of 20. The wider cells were of NiAl, RuAl and TiN, the searches were in those, ZrN and TaN, and neither had a silicide or an antisite. ", "lab_check": "Too few measurements could be compared to pass or fail our segregation energies in conducting compounds. Against the only one, a loosely measured free energy in NiAl, r²SCAN bound the guest too strongly, by 438% of the measured size.", "clean_boundary": {"method": "r²SCAN", "crystal": "fluorite", "sigma": 11, "disorientation_deg": 50.48, "energy_J_m2": 1.024, "excess_volume_A": 0.06, "work_of_separation_J_m2": 3.26, "roomiest_hole_radius_A": 2.29, "roomiest_hole_radius_in_the_bulk_A": 2.3, "repeat_in_coincidence_cells": 2, "found_by": "A search of 2,272 trials on interatomic potentials, ranked by the learned PET-MAD, varied the grains' slide, the boundary's number of atoms and its repeat, at the crystal's composition. r²SCAN relaxed the lowest candidates, and this is the lowest of those that ended soundly, or the simplest that ties with it."}, "in_the_perfect_crystal": [{"form": "in place of Si", "r²SCAN": {"site_without_the_guest": {"neighbours": "4 Co at a mean 2.30 Å and 6 Si at a mean 2.66 Å", "Voronoi_volume_A3": 13.5}, "guest_to_neighbours_A": {"Co": [2.41, 2.41, 2.41, 2.41], "Si": [2.69, 2.69, 2.69, 2.69, 2.69, 2.69]}, "guest_Voronoi_volume_A3": 14.6, "largest_move_of_the_host_A": 0.11, "guest_Bader_charge_e": 1.59}}], "at_the_boundary": [{"form": "in place of Si, on the plane (the roomiest site)", "such_places_per_nm2": 2.13, "r²SCAN": {"site_without_the_guest": {"neighbours": "4 Co at a mean 2.33 Å and 6 Si at a mean 2.74 Å", "Voronoi_volume_A3": 14.8}, "guest_to_neighbours_A": {"Co": [2.48, 2.5, 2.55, 2.59], "Si": [2.62, 2.7, 2.73, 2.76, 2.85, 2.91]}, "guest_Voronoi_volume_A3": 16.5, "largest_move_of_the_host_A": 0.23, "guest_Bader_charge_e": 1.59, "segregation_energy_eV": -1.24}}, {"form": "in place of Si, on the plane", "such_places_per_nm2": 2.13, "r²SCAN": {"site_without_the_guest": {"neighbours": "4 Co at a mean 2.33 Å and 6 Si at a mean 2.73 Å", "Voronoi_volume_A3": 14.7}, "guest_to_neighbours_A": {"Co": [2.48, 2.49, 2.53, 2.59], "Si": [2.61, 2.68, 2.73, 2.76, 2.82, 2.89]}, "guest_Voronoi_volume_A3": 16.3, "largest_move_of_the_host_A": 0.21, "guest_Bader_charge_e": 1.59, "segregation_energy_eV": -1.23}}, {"form": "in place of Si, 1.4 Å from the plane", "such_places_per_nm2": 2.13, "r²SCAN": {"site_without_the_guest": {"neighbours": "4 Co at a mean 2.41 Å and 6 Si at a mean 2.69 Å", "Voronoi_volume_A3": 14.2}, "guest_to_neighbours_A": {"Co": [2.52, 2.56, 2.57, 2.71], "Si": [2.64, 2.66, 2.66, 2.68, 2.78, 3.08]}, "guest_Voronoi_volume_A3": 16.0, "largest_move_of_the_host_A": 0.24, "segregation_energy_eV": -1.21}}, {"form": "in place of Si, 1.5 Å from the plane", "such_places_per_nm2": 2.13, "r²SCAN": {"site_without_the_guest": {"neighbours": "4 Co at a mean 2.42 Å and 6 Si at a mean 2.67 Å", "Voronoi_volume_A3": 14.2}, "guest_to_neighbours_A": {"Co": [2.52, 2.55, 2.6, 2.65], "Si": [2.59, 2.6, 2.64, 2.68, 2.76, 3.04]}, "guest_Voronoi_volume_A3": 15.7, "largest_move_of_the_host_A": 0.22, "segregation_energy_eV": -1.21}}, {"form": "in place of Si, 1.5 Å from the plane", "such_places_per_nm2": 2.13, "r²SCAN": {"site_without_the_guest": {"neighbours": "4 Co at a mean 2.38 Å and 6 Si at a mean 2.69 Å", "Voronoi_volume_A3": 13.7}, "guest_to_neighbours_A": {"Co": [2.5, 2.51, 2.52, 2.73, 3.11], "Si": [2.63, 2.65, 2.66, 2.67, 2.92, 3.07]}, "guest_Voronoi_volume_A3": 15.2, "largest_move_of_the_host_A": 0.28, "segregation_energy_eV": -0.98}}, {"form": "in place of Si, 2.4 Å from the plane", "such_places_per_nm2": 2.13, "r²SCAN": {"site_without_the_guest": {"neighbours": "5 Co at a mean 2.36 Å and 6 Si at a mean 2.70 Å", "Voronoi_volume_A3": 13.1}, "guest_to_neighbours_A": {"Co": [2.38, 2.42, 2.5, 2.53, 2.66], "Si": [2.58, 2.68, 2.73, 2.73, 2.77, 2.85]}, "guest_Voronoi_volume_A3": 14.3, "largest_move_of_the_host_A": 0.16, "guest_Bader_charge_e": 1.6, "segregation_energy_eV": -0.93}}, {"form": "in place of Si, 1.1 Å from the plane (the tightest site)", "such_places_per_nm2": 2.13, "r²SCAN": {"site_without_the_guest": {"neighbours": "4 Co at a mean 2.34 Å and 6 Si at a mean 2.54 Å", "Voronoi_volume_A3": 12.1}, "guest_to_neighbours_A": {"Co": [2.32, 2.36, 2.53, 2.6], "Si": [2.48, 2.49, 2.51, 2.6, 2.79, 2.83]}, "guest_Voronoi_volume_A3": 13.3, "largest_move_of_the_host_A": 0.18, "guest_Bader_charge_e": 1.58, "segregation_energy_eV": -0.33}}], "lowest_form": {"segregation_energy_eV": {"r²SCAN": -1.24, "PBEsol": -1.1, "RPBE": -1.02}, "agreement": "The methods agree on the sign. In r²SCAN, PBEsol and RPBE the boundary binds the guest. They span 0.22 eV, or 18% of the largest."}, "cohesion": {"method": "The cell is parted at the weakest cut that was found for the clean boundary (others may be as weak) by 13 Å of vacuum, with a dipole correction, and relaxed. The change in the work of separation is the guest's energy on the faces less that in its lowest form at the boundary (Rice and Wang's measure), so a positive one strengthens it and a negative one embrittles it. This is ideal brittle parting, with no plasticity, and it matters only as far as the guest gathers there. r²SCAN relaxed 7 of the potential's forms on the faces.", "lab_check": "Too few measurements could be compared to pass or fail our changes to cohesion in conducting compounds. r²SCAN had the right sign for 0 of 2 guests that mechanical tests find to strengthen NiAl's boundaries, or for 2 of 2 with the guest left where the cut finds it. No other compound was checked.", "doubts": ["Some of these results are doubtful; see the notes after them."], "with_the_guest_in_its_lowest_form_on_or_just_under_either_face": {"form": "0.2 Å beneath the outermost plane of a face that ends in Co and Si, with one Si site left empty 2.0 Å away", "r²SCAN": {"site_without_the_guest": {"neighbours": "2 Co at a mean 2.34 Å and 3 Si at a mean 2.51 Å"}, "guest_off_that_site_A": 2.05, "guest_to_neighbours_A": {"Si": [2.53, 2.55, 2.84, 2.97, 3.11], "Co": [2.87, 3.06, 3.44]}, "largest_move_of_the_host_A": 2.32, "guest_Bader_charge_e": 1.48, "change_in_work_function_eV": -0.72, "segregation_energy_eV": -2.59}, "change_in_work_of_separation_eV_per_guest": {"r²SCAN": -1.35, "PBEsol": -1.61, "RPBE": -1.09}, "at_this_coverage": {"r²SCAN": {"J_m2": -0.23, "percent_of_the_clean_work": -7.1}}, "agreement": "The methods agree on the sign. In r²SCAN, PBEsol and RPBE it lowers the work of separation of the boundary. They span 0.52 eV, or 32% of the largest."}, "with_the_guest_left_where_that_cut_finds_it": "the same form", "notes_on_the_results": {"doubts": ["In r²SCAN, on the faces, the cell without the guest is magnetic, which may be an artefact.", "So its faces are metastable, and the value of a guest that disturbs them is unsure by up to about 0.6 eV."]}}, "structure": {"about": "The lowest form at the boundary, relaxed in r²SCAN, in Å, from the guest outwards. The boundary is normal to z.", "cell": [[9.397, 6.233, 0.0], [-5.638, 6.233, 0.0], [0.0, 0.0, 24.167]], "atoms": "Mg 0.00 0.00 0.00; Co 0.11 -1.22 2.16; Co 0.14 -1.05 -2.27; Co 0.19 2.53 -0.19; Co 2.04 0.71 -1.42; Si 0.11 1.10 2.37; Si -1.75 -1.66 -1.20; Si -1.73 -1.82 1.07; Si 0.05 1.29 -2.44; Si 1.97 -1.70 -1.17; Si 1.96 -1.84 1.12; Si -1.74 2.74 1.35; Si 0.12 -3.26 -1.63; Si 1.95 2.77 1.43; Si -1.76 2.88 -1.53; Si 0.11 -3.47 1.44; Si -1.80 -0.56 3.26; Si 3.77 -0.08 -0.01; Si -3.77 -0.09 -0.01; Si -1.78 -0.42 -3.40; Si 2.01 -0.56 3.28; Si 1.96 3.00 -1.66; Si 2.01 -0.45 -3.48; Co -1.79 1.73 3.44; Co -1.70 -3.92 -0.12; Co -3.65 -1.18 1.98; Co -3.70 2.29 -0.07; Co 2.00 1.73 3.46; Co -3.67 -1.04 -2.11; Si -3.64 1.14 2.24; Co -1.77 1.88 -3.62; Co 3.82 2.29 -0.07; Si -3.55 1.28 -2.41; Co 3.86 -1.16 2.00; Co 3.85 -1.00 -2.13; Co 2.00 1.88 -3.65; Si 0.12 4.49 1.07; Si 3.86 1.15 2.24; Si 0.11 -2.30 4.10; Si 0.12 -2.15 -4.24; Si 3.95 1.30 -2.46; Si 0.12 4.69 -1.19; Si -3.64 -3.40 -1.51; Si -3.64 -3.51 1.33; Si 0.10 2.29 4.70; Si 0.12 2.43 -4.87; Co 0.13 -4.38 -3.62; Co 0.12 -4.53 3.45; Co -5.52 0.70 -1.36; Si -1.83 -4.91 -2.45; Co -1.78 -1.71 5.24; Si -1.77 -5.06 2.24; Si -1.78 0.61 5.53; Co 2.00 5.13 2.03; Co 2.00 -1.71 5.25; Co -1.77 -1.55 -5.38; Si -3.65 -2.27 4.02; Si 2.00 0.60 5.53; Si -5.53 -1.76 -1.18; Si -3.65 -2.11 -4.18; Si -5.55 -1.85 1.10; Si 1.99 3.98 4.02; Co 2.00 -1.57 -5.43; Si -1.77 0.75 -5.69; Si 3.87 -2.26 4.02; Co 2.03 5.28 -2.15; Si 3.87 -2.11 -4.17; Si 2.00 0.74 -5.71; Si 2.00 4.12 -4.19; Si -3.64 2.27 4.73; Si -1.78 -3.96 4.69; Si -5.51 -0.57 3.26; Si -1.75 -3.81 -4.88; Si 0.11 -1.12 6.41; Si 3.88 2.27 4.71; Si -5.50 -0.46 -3.46; Si -3.64 2.42 -4.89; Si 5.74 -0.56 3.24; Si 0.11 -0.98 -6.58; Si 5.75 -0.41 -3.40; Si 3.87 2.43 -4.89; Co 0.11 1.18 6.69; Co 5.75 1.73 3.41; Co 0.11 4.54 5.22; Co 0.11 1.33 -6.87; Co 5.76 1.89 -3.62; Co 0.11 4.69 -5.37; Si -7.31 -0.07 -0.01; Si -3.65 -1.13 6.42; Si 3.88 -1.13 6.41; Si -3.64 -0.99 -6.59; Si 3.89 -0.99 -6.59; Co -3.65 1.16 6.74; Co -5.52 -1.71 5.23; Si -5.52 0.60 5.53; Co 3.88 1.17 6.73; Co -5.52 -1.56 -5.41; Co -3.64 1.32 -6.88; Si -1.76 -2.81 7.22; Si -5.52 0.74 -5.70; Si 5.75 0.61 5.51; Si 0.12 3.43 7.21; Co 3.88 1.32 -6.88; Si 1.99 -2.82 7.23; Si -1.77 -2.66 -7.39; Si 5.75 0.76 -5.69; Si 2.00 -2.67 -7.42; Si 0.11 3.58 -7.38; Si -1.76 1.74 7.92; Si 1.99 1.74 7.92; Si 1.99 5.10 6.40; Si -1.76 1.88 -8.08; Si 1.99 1.88 -8.08; Co -1.77 -5.05 6.69; Co -1.76 -4.91 -6.87; Si 0.11 0.07 8.64; Si 1.99 5.25 -6.58; Co 0.11 -2.25 8.47; Si 0.10 0.18 -8.84; Si 3.87 3.42 7.22; Co 0.11 -2.10 -8.65; Si 3.88 3.57 -7.41; Si 0.11 -4.50 7.92; Si 0.12 -4.36 -8.08; Si -3.64 0.03 8.71; Co -3.64 -2.26 8.48; Si 3.88 0.03 8.71; Co 1.99 3.98 8.47; Si -3.63 0.17 -8.85; Co 3.88 -2.26 8.47; Co -3.64 -2.11 -8.68; Si 3.89 0.17 -8.85; Co 3.88 -2.11 -8.68; Co 1.99 4.13 -8.65; Si 5.76 1.74 7.92; Si -1.85 -1.67 9.66; Si 2.07 -1.69 9.64; Si 5.76 1.89 -8.08; Si -1.76 -1.52 -9.84; Co -1.74 0.64 9.97; Si 2.00 -1.55 -9.84; Co 1.97 0.59 9.96; Co -1.76 0.79 -10.09; Co 1.99 0.73 -10.07; Si 0.04 4.56 9.66; Co 0.11 -1.09 10.73; Si -1.78 -6.06 -8.84; Si 0.12 4.71 -9.84; Si 0.14 -3.37 10.45; Si 0.11 1.37 10.91; Si 2.02 2.87 10.45; Si 0.13 1.47 -10.99; Si 0.13 -3.17 -10.64; Si -1.78 3.01 10.57; Si -5.45 -1.70 9.65; Si 2.00 3.07 -10.64; Si -1.77 3.12 -10.74; Si -7.41 0.07 8.64; Si -5.52 -1.55 -9.84; Co -5.55 0.59 9.96; Co -5.53 0.73 -10.07; Co 5.78 0.64 9.97; Si -3.65 1.21 10.92; Si -3.65 -3.23 10.57; Si 3.87 1.21 10.92; Co 5.76 0.79 -10.10; Si -3.66 1.40 -11.02; Si 3.86 1.40 -11.02; Si -3.65 -3.11 -10.74; Co 1.99 5.14 10.73; Si -1.76 -4.86 10.91; Si -1.75 -4.77 -10.99; Si -1.64 -0.29 12.08; Si 1.87 -0.32 12.08; Co 1.92 -2.72 11.97; Co -1.70 -2.67 12.02; Co 0.18 3.57 12.02; Co 3.80 3.51 11.97; Si -5.65 -0.32 12.08; Si 5.88 -0.29 12.08"}, "run_times": ["relaxations with the learned potential PET-MAD, which propose the guest's sites, 3 runs (96 to 180 atoms): 53 to 526 s each on 16 vCPUs (AMD EPYC).", "r²SCAN relaxation, 13 runs (96 to 180 atoms): 70 to 361 s each on 8 vCPUs (AMD EPYC, Intel Xeon).", "r²SCAN single point, with a search for lower electronic states, in the DFT code, 2 runs (96 atoms): 477 to 619 s each on 8 vCPUs (AMD EPYC).", "PBEsol stresses of the perfect crystal, for its lattice, in the DFT code (3 atoms): 6 s on 16 vCPUs (AMD EPYC).", "PBEsol single point, with a search for lower electronic states, in the DFT code, 2 runs (96 atoms): 176 to 264 s each on 8 vCPUs (AMD EPYC, Intel Xeon).", "RPBE stresses of the perfect crystal, for its lattice, in the DFT code (3 atoms): 6 s on 16 vCPUs (AMD EPYC).", "RPBE single point, with a search for lower electronic states, in the DFT code, 2 runs (96 atoms): 163 to 293 s each on 8 vCPUs (AMD EPYC).", "r²SCAN single point, with a search for lower electronic states, in the DFT code, 12 runs (180 atoms): 52 to 111 s each on one H200.", "PBEsol single point, with a search for lower electronic states, in the DFT code, 4 runs (180 atoms): 21 to 36 s each on one H200.", "RPBE single point, with a search for lower electronic states, in the DFT code, 3 runs (180 atoms): 23 to 42 s each on one H200.", "r²SCAN relaxation, 3 runs (180 atoms): 21 to 32 s each on one H100.", "r²SCAN relaxation, 10 runs (180 atoms): 16 to 100 s each on one H200.", "RPBE single point, with a search for lower electronic states, in the DFT code (180 atoms): 41 s on one H100."]}